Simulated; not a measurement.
{"formula": "La2RhSi3", "space_group": "P6/mmm", "property": "optical response and colour of a metal", "method": {"name": "r²SCAN", "program": "dft", "known_error": "In our tests on 21 metals, its reflectance near 633 nm missed the measured one by 4 percentage points in the median, but by 19 to 28 in copper, TiN and AuAl₂, and in an earlier test by 38 in VN."}, "notes": ["The spectrum is that of independent particles, without local fields or spin–orbit coupling. The free electrons' damping isn't calculated, but taken as 0.1 eV. The transitions between bands are smeared by 0.1 eV, and their lifetimes, which would smooth peaks and dips, are left out.", "A reflectance is a flat surface's at normal incidence, and the colour is that of its mirror reflection in daylight. They and ε are means over polarisations. The film is free-standing and has that mean ε, and the sunlight is AM1.5G. The sphere is far smaller than the wavelength, and a value for a range is a mean over photon energy.", "r²SCAN misplaces the f levels of La, so the transitions from or to them are unreliable.", "The lowest plasmon is taken as the first energy at which ε₁ rises through zero with an ε₂ under 2, or under 5 if that zero is sharp. The strongest peak of energy loss can lie far higher. Over 8 eV ε₁ often grazes zero, so the plasmon can be many eV wide, and another zero could have counted. Its energy hasn't been tested against measurement."], "values": {"unscreened_plasma_energy_of_free_electrons_eV": 2.67, "least_unscreened_plasma_energy_over_polarisations_eV": 2.61, "polarisation_of_plasmon_and_onset": "none, as they are those of the mean ε", "lowest_plasmon_eV": 13.85, "interband_onset_eV": null, "reflectance_percent": {"450 nm": 44, "550 nm": 48, "633 nm": 48, "650 nm": 49}, "permittivity_at_633_nm": {"ε1": 3.9, "ε2": 18}, "interband_ε2": {"0.5 eV": 35, "0.75 eV": 25, "1 eV": 21, "1.25 eV": 16, "1.5 eV": 19, "2 eV": 18, "3 eV": 13, "5 eV": 10}, "colour_CIELAB": {"L*": 75, "a*": 0, "b*": 4, "C*": 4}, "sunlight_absorbed_by_an_opaque_piece_percent": 50, "daylight_through_a_10_nm_film_percent": 27, "width_of_hyperbolic_range_eV": 0.0, "absorption_of_a_small_sphere_in_water_um2_per_um3": {"400 to 700 nm": 14, "700 to 1350 nm": 5.7}, "mean_interband_ε2_from_800_to_2500_nm": 21}, "structure": {"cell": {"a": 8.295, "c": 4.369}, "sites": [["La", "1a", 0, 0, 0], ["La", "3f", 0.5, 0, 0], ["Rh", "2d", "1/3", "2/3", 0.5], ["Si", "6m", 0.1667, 0.3334, 0.5]], "relaxed_in": "r²SCAN", "starting_structure": "a calculated one from the Alexandria database"}, "ground_state": {"method": "r²SCAN", "program": "dft", "energy_above_hull_meV_per_atom": 0, "magnetic_order": "none"}, "notes_on_the_results": {"notes": ["The free electrons' plasma energy is 2.67 eV (2.6 across c and 2.8 along c). The mean ε₁ first rises through zero at 0.70 eV, but with an ε₂ of 26 that is too damped to count as a plasmon. The lowest zero that is sharp, or has little loss, is the plasmon at 13.85 eV.", "Up to 8 eV, the mean ε₂ of the transitions between bands has local peaks of 25 at 1.7 eV and 12 at 4.7 eV. It is already over 1 at 0.3 eV, the lowest energy that is looked at, so no onset is given. A clear window, in which it stays under 1 just above the plasmon, is looked for only where the plasmon lies under 5 eV.", "At 633 nm, by axis, ε is 1.8 + 21i across c and 8.1 + 11i along c. Depending on the polarisation, it reflects 53% across c and 39% along c, a contrast of 15 points by the unrounded values.", "Between 0.5 and 5 eV, a small sphere of it in water absorbs with its most prominent peak at 3.88 eV, where its cross-section for each volume is 40 μm² per μm³ and ε is −0.54 + 8.6i for the polarisation that absorbs most. The sphere's plasmon needs ε₁ near −3.5 and a small ε₂.", "From 3.20 eV to 3.95 eV, ε₁ is negative for one polarisation and positive for another, and that is the widest of several such stretches. But to count as hyperbolic it has to be larger in size than ε₂ in both, and no such range is 0.05 eV wide. Within that stretch it comes nearest at 3.63 eV, where ε is −2.6 + 11i across c and 2.5 + 11i along c."]}, "run_times": {"this_property": ["r²SCAN single point with independent-particle optics (12 atoms, 270 k-points, 184 bands, k·p interpolation between the k-points): 1.9 min on 4 vCPUs (AMD EPYC)."]}}